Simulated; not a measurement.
{"formula": "SrGeO3", "space_group": "C2/c", "property": "lattice thermal conductivity", "of": {"temperature_K": 300}, "method": {"name": "the phonons' Boltzmann equation with three-phonon, four-phonon and isotope scattering, and wave-like tunnelling between branches, on forces from r²SCAN", "program": "The DFT code, phono3py 4.13 and FourPhonon 1.3, with our own scripts for the force constants", "known_error": "In our test of r²SCAN near 300 K on 44 crystals that are bonded in three dimensions, it lay typically 13% above single crystals' measured values and 50% above polycrystals', and one in ten was off by a factor of 2."}, "notes": ["The crystal is taken as perfectly ordered, and any mixing of its elements on one kind of site, as in a solid solution, would usually lower the conductivity, and greatly if their masses differ widely.", "The conductivity is a mean over directions, for the perfect lattice as it is at 0 K, whether or not that survives to this temperature.", "The force constants were fitted to the forces in 70 randomly displaced supercells, with Born charges found by perturbation theory with r²SCAN.", "The strongest bonds set the cubic forces' share, which says little of a loosely held atom.", "The carriers' medians are weighted by the heat that each mode carries, and that of the free path needn't be the product of the other two. These medians follow whichever modes still carry the heat, so more scattering can raise them.", "Branches are counted from the lowest at each wavevector.", "The phonons' mesh has 350 wavevectors, and a listed mode's share of the heat is that of all its equivalent wavevectors together. The modes nearest Γ also stand for the longer waves that the mesh misses, so their shares, and those of the lowest frequencies, depend on the mesh.", "Tunnelling between branches is in the conductivity, and is left out of the shares of the heat and of the medians.", "An element's sites are numbered in the order in which the structure lists them.", "Wavevectors q are in the reciprocal axes of the conventional cell.", "The remaining notes are on the crystal's structure and ground state.", "A crystal with this formula and space group has been made, but this one began from another, predicted structure, and needn't have the same arrangement of atoms.", "The gap in r²SCAN is typically 20 to 30% too narrow, by our tests."], "caution": "The crystal's structure or ground state is in some doubt; see the notes after the results.", "structure": {"cell": {"a": 10.736, "b": 10.325, "c": 5.53, "beta": 100.53}, "sites": [["Sr", "4e", 0, 0.1006, 0.25], ["Sr", "4e", 0, 0.6793, 0.25], ["Ge", "8f", 0.2153, 0.4084, 0.2611], ["O", "8f", 0.122, 0.1009, 0.6764], ["O", "8f", 0.1314, 0.2732, 0.1574], ["O", "8f", 0.1552, 0.4699, 0.5265]], "relaxed_in": "r²SCAN", "starting_structure": "a calculated one from the Alexandria database"}, "values": {"conductivity_W_per_m_K": 2.0, "conductivity_by_axis_W_per_m_K": {"a": 1.9, "b": 1.6, "c": 2.6}, "principal_conductivities_W_per_m_K": [1.6, 1.9, 2.7], "isotopically_pure_conductivity_W_per_m_K": 2.1, "conductivity_in_100_nm_grains_W_per_m_K": 1.8, "conductivity_by_axis_within_one_100_nm_grain_W_per_m_K": {"a": 1.6, "b": 1.3, "c": 2.3}, "frequency_below_which_heat_is_carried_in_100_nm_grains_cm-1": {"50%": 69, "90%": 359}, "percent_of_heat_by_the_lowest_three_branches_in_100_nm_grains": 45, "lattice_thermal_diffusivity_mm2_per_s": 0.96, "isochoric_heat_capacity_MJ_per_m3_K": 2.13, "heat_carriers": {"median_free_path_nm": 5.8, "median_speed_km_per_s": 2.4, "median_lifetime_ps": 2.4, "percent_of_heat_capacity_that_carries_half_the_heat": 1.6}, "frequency_below_which_heat_is_carried_cm-1": {"50%": 58, "90%": 345}, "percent_of_heat_by_frequency_cm-1": {"0 to 50": 46, "50 to 100": 21, "100 to 150": 8, "150 to 200": 7, "200 to 250": 4, "250 to 300": 1, "300 to 350": 3, "350 to 400": 4, "400 to 450": 1, "over 450": 5}, "percent_of_heat_by_branch": {"1": 21, "2": 19, "3": 12, "4": 8, "5": 3, "6": 2, "7 to 60": 37}, "modes_that_carry_the_most_heat": [{"branch": 3, "at": "q = (1/5, 0, 0)", "equivalent_wavevectors": 2, "frequency_cm-1": 36, "speed_km_per_s": 5.5, "lifetime_ps": 14, "percent_of_heat": 3.4}, {"branch": 3, "at": "q = (0, 1/5, 0)", "equivalent_wavevectors": 2, "frequency_cm-1": 30, "speed_km_per_s": 4.5, "lifetime_ps": 18, "percent_of_heat": 3.1}, {"branch": 1, "at": "q = (1/5, 1/5, 0)", "equivalent_wavevectors": 4, "frequency_cm-1": 22, "speed_km_per_s": 2.5, "lifetime_ps": 32, "percent_of_heat": 3.0}, {"branch": 1, "at": "q = (1/5, 0, 0)", "equivalent_wavevectors": 2, "frequency_cm-1": 19, "speed_km_per_s": 3.5, "lifetime_ps": 29, "percent_of_heat": 2.8}, {"branch": 1, "at": "q = (1/5, 0, −1/7)", "equivalent_wavevectors": 2, "frequency_cm-1": 31, "speed_km_per_s": 3.2, "lifetime_ps": 19, "percent_of_heat": 2.0}, {"branch": 2, "at": "q = (1/5, 1/5, 0)", "equivalent_wavevectors": 4, "frequency_cm-1": 28, "speed_km_per_s": 3.2, "lifetime_ps": 12, "percent_of_heat": 1.9}, {"branch": 1, "at": "q = (0, 1/5, 0)", "equivalent_wavevectors": 2, "frequency_cm-1": 18, "speed_km_per_s": 2.9, "lifetime_ps": 28, "percent_of_heat": 1.9}, {"branch": 4, "at": "q = (0, 0, 1/7)", "equivalent_wavevectors": 2, "frequency_cm-1": 50, "speed_km_per_s": 5.5, "lifetime_ps": 5.2, "percent_of_heat": 1.9}], "heat_capacity_weighted_anharmonic_linewidth_percent_of_frequency": 3.7, "cubic_forces_at_classical_thermal_displacements_percent_of_harmonic": 16, "four_phonon_percent_of_heat_carrying_phonons_scattering": 12, "tunnelling_percent_of_conductivity": 21}, "ground_state": {"method": "r²SCAN", "program": "dft", "energy_above_hull_meV_per_atom": 49, "magnetic_order": "none"}, "notes_on_the_results": {"notes": ["The direction of the lowest principal value lies along b.", "The conductivity would be 12% higher without four-phonon scattering, and 5% lower in the relaxation-time approximation.", "Our own correction for the longest sound waves, which phono3py's mesh samples poorly, gives 10% of the conductivity.", "The grains' walls are taken to scatter every phonon. The conductivity in grains includes 0.43 W/(m K) of tunnelling, which was calculated again with the walls' scattering added to the modes' widths. The values by axis within one grain include tunnelling.", "Tunnelling isn't calculated again for the mean values without four-phonon scattering and with one isotope of each element, but is held at 0.43 W/(m K).", "By the fitted force constants, the lowest optical mode at Γ is 37 cm⁻¹, with 42% of its kinetic energy on Sr (35% on Sr1), 40% on Ge and 17% on O; and the lowest mode of the waves that double the cell, at q = (0, 0, 1/2), is 30 cm⁻¹, with 60% of its kinetic energy on Sr (45% on Sr1 and 15% on Sr2), 21% on O and 20% on Ge. Under 40 cm⁻¹ the fit can be off by tens of cm⁻¹, and can hide a weak instability. A mode can be low because its atoms are heavy, so these shares needn't show which atom is held most loosely.", "A separate calculation of its harmonic spectrum, by frozen waves, found no imaginary mode at its own wavevectors.", "The remaining notes are on the crystal's structure and ground state.", "The crystal lies 49 meV per atom above another structure of this formula, a measured one (COD 1530475) in space group P-1."]}, "run_times": {"this_property": ["Drawing of randomly displaced supercells: 2 s on 4 vCPUs (Intel Xeon).", "r²SCAN single point, 62 runs: from 8 s (60 atoms, 6 k-points) to 26 s (100 atoms, 2×2×2 k-mesh) on 16 vCPUs (AMD EPYC), summing to 13 min.", "r²SCAN single point, 12 runs: from 21 s to 25 s (both of those: 60 atoms, 4 k-points) on 4 vCPUs (AMD EPYC), summing to 4.7 min.", "r²SCAN DFPT permittivity and Born charges with their ground state (20 atoms, 30 k-points, further k-points of its own for the field's response): 23 s on 16 vCPUs (AMD EPYC).", "phono3py and FourPhonon, phonon Boltzmann transport with three-phonon scattering and randomly sampled four-phonon processes, after a fit of force constants to given forces (20 atoms, 350 three-phonon q-points): 7.3 min on 16 vCPUs (AMD EPYC).", "Together these used 6.0 vCPU-hours."]}}